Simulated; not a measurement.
{"property": "how strain changes a hop's barrier", "host": "zinc-blende BN", "formula": "BN", "defect": "an interstitial Br", "symbol": "Br_i", "method": "Plane-wave PAW DFT, in a supercell of 256 sites with one k-point away from Γ, Gaussian smearing of 0.01 eV and no symmetry, at 0 K and without vibrations, dispersion or spin–orbit coupling. The starts are the lowest form and the highest saddle of the lowest path for long-range travel that a search with elastic bands had found in r²SCAN, without strain and with an older build. r²SCAN relaxed the atoms to 0.005 eV/Å without strain, and to 0.01 at each strain of the series. The saddle, to twice those forces, came from a minimum-mode search that tested its curvature and order once but not its ends, and was mostly followed by relaxations across that mode and our own Newton steps along it. HSE06 and PBEsol each moved the atoms again, without strain. Each method has its own lattice and elastic constants, and its cutoff's middle is 570 eV in r²SCAN, 510 eV in HSE06 and 510 eV in PBEsol. Each relaxed cell was searched for lower electronic states. A strained one starts from the unstrained structure and magnetic order, so another form may come lower under strain. Dipoles come from the stress less the perfect supercell's, averaged over the defect's own symmetry. Charged formation energies have Kumagai and Oba's correction, with r²SCAN's static permittivity and its slope in the strain. Their dipoles take the band edge's own slope, in place of the program's estimated offset. A barrier is a plain difference of energies.", "known_error": "This kind missed its check against measurements. The main methods missed five measured migration volumes, all small, by 93% of their mean size on average. Only one was in a host with a gap, germanium, where r²SCAN has the right sign but over twice the size. No saddle's anisotropy was checked. A migration volume can depend on the supercell's size, mostly in oxides and Ge. In r²SCAN a larger supercell changed 13 of 77 migration volumes by over 10% and 0.5 Å³, with a median of 19% among those. Ten of them were among the 32 in oxides, and two among the five in Ge.", "definitions": "Strain and stress are positive in tension. The conventional cell's a lies along x and its b in the plane of x and y, and tensors are listed as xx, yy, zz, yz, xz and xy. The elastic dipole is minus the formation energy's slope in the strain, with the atoms' chemical potentials fixed. The relaxation volume is that energy's slope in the pressure, where 1 Å³ is 6.24 meV/GPa. It's the crystal's change of volume at a fixed number of sites. An atom's listed neighbours are only its nearest, and may leave out bonds that are over about a tenth longer. A charged defect's values depend on where its electrons go, and have the Fermi level tied to the valence band's top unless they name the conduction band. Where a strain splits either edge, dipoles and slopes take its mean. The barrier is the saddle's energy over the lowest form's, which needn't lie beside it, and leaves out the defect's formation. The migration dipole is the saddle's less the mean over the lowest form's orientations, and a positive migration volume means that pressure raises the barrier. Under biaxial strain the crystal is a film on the named plane with a free face, and under uniaxial stress a bar along the named direction with free sides, both by linear elasticity. Slopes are for the printed orientation under each equivalent plane or direction. The series takes at each sign the one that lowers the energy most, as if the defect could turn, and does so for the form and the saddle separately, so it gives the easiest copy of this hop, which needn't be enough for long-range travel. The barrier's slopes hold only while a strain splits the lowest form's orientations by less than kT.", "notes": ["In its lowest form the added Br has taken a site of N, and the lattice nearby has made room for the N that it ousted.", "This charge needn't be the stable one at a given Fermi level.", "The series changes the barrier by more than the margin at which the search met another path's top. No such rival was strained, so at the larger strains this needn't be the barrier to travel."], "host_crystal": {"space_group": "F-43m", "a_b_c_Å": {"r²SCAN": [3.61, 3.61, 3.61], "HSE06": [3.596, 3.596, 3.596], "PBEsol": [3.606, 3.606, 3.606]}, "volume_per_atom_Å3": {"r²SCAN": 5.88, "HSE06": 5.81, "PBEsol": 5.86}, "bulk_modulus_GPa": {"r²SCAN": 390, "HSE06": 404, "PBEsol": 386}, "elastic_constants_in_r²SCAN_GPa": {"C11": 823, "C12": 174, "C44": 467}, "band_gap_eV": {"r²SCAN": 5.0, "HSE06": 5.8, "PBEsol": 4.29}, "gap_under_pressure_meV_per_GPa": {"r²SCAN": 3.3, "HSE06": 3.3, "PBEsol": 2.7}}, "lowest_form": {"charge": 1, "net_spin_μB": 0, "structure_in_r²SCAN": {"point_group_within_0.04_Å": "m", "in_words": "One Br has 4 B at 1.93 to 1.97 Å and 1 N at 2.31 Å, and lies 0.16 Å from a site of N, which in the perfect crystal has 4 neighbours at a mean 1.56 Å. One N has 1 N at 1.31 Å and 2 B at 1.43 Å, and lies 0.65 Å from a site of N, which in the perfect crystal has 4 neighbours at a mean 1.56 Å. One N has 1 N at 1.31 Å and 2 B at 1.37 to 1.38 Å, and lies 0.66 Å from a site of N, which in the perfect crystal has 4 neighbours at a mean 1.56 Å. The host's other largest moves are B by 0.58 Å, B by 0.36 Å and B by 0.36 Å.", "nearest_atoms_Å": ["N 0.66 -0.64 -0.66", "N 0.46 0.64 -0.46", "Br -1.11 0.00 1.11", "B -0.14 -1.41 0.14", "B 1.58 -1.10 -1.58", "B 1.51 1.13 0.37", "B -0.37 1.13 -1.51", "B -2.31 1.14 0.11", "B -0.11 1.14 2.31", "B -2.27 -1.05 2.27"]}, "Bader_charges_and_volumes_in_r²SCAN": "Br -0.67 e and 14.4 Å³; N -1.48 e and 7.7 Å³; N -1.59 e and 7.9 Å³; the perfect host's B +2.26 e and 1.5 Å³; the perfect host's N -2.26 e and 10.3 Å³", "elastic_dipole_eV": {"r²SCAN": [47.4, 79.6, 47.4, 4.7, 1.3, -4.7], "HSE06": [47.5, 79.6, 47.5, 4.6, 1.2, -4.6], "PBEsol": [45.5, 76.0, 45.5, 4.5, 1.2, -4.5]}, "relaxation_volume_Å3": {"r²SCAN": 23.9, "HSE06": 23.1, "PBEsol": 23.1}, "relaxation_volume_with_the_Fermi_level_at_the_conduction_band_Å3": {"r²SCAN": 24.4, "HSE06": 23.6, "PBEsol": 23.5}}, "saddle": {"charge": 1, "net_spin_μB": 0, "structure_in_r²SCAN": {"point_group_within_0.04_Å": "1", "in_words": "One Br lies between the sites, with 1 N at 1.64 Å, 1 B at 1.71 Å, 1 N at 1.97 Å and 2 B at 2.03 to 2.16 Å. One N lies between the sites, with 2 B at 1.41 to 1.49 Å and 1 Br at 1.64 Å. A site of N, which in the perfect crystal has 4 neighbours at a mean 1.56 Å, is empty, with 3 B at 1.78 to 1.91 Å and 1 B at 2.18 Å from its middle. The host's other largest moves are B by 0.70 Å, B by 0.35 Å, N by 0.33 Å and B by 0.33 Å.", "nearest_atoms_Å": ["N -0.11 0.70 0.38", "Br 0.04 -0.70 -0.47", "B 1.01 1.13 1.12", "B -0.93 1.21 -0.75", "B 1.62 -1.09 -0.98", "B -1.05 -1.09 1.19", "N 0.00 -2.06 -1.90"]}, "Bader_charges_and_volumes_in_r²SCAN": "Br +0.08 e and 11.5 Å³; N -1.82 e and 8.3 Å³", "elastic_dipole_eV": {"r²SCAN": [66.2, 67.1, 48.0, 15.6, -7.6, -4.3], "HSE06": [65.6, 64.6, 48.8, 17.2, -10.6, -7.3], "PBEsol": [62.1, 61.7, 47.2, 16.6, -10.6, -7.7]}, "relaxation_volume_Å3": {"r²SCAN": 24.8, "HSE06": 23.7, "PBEsol": 23.7}, "relaxation_volume_with_the_Fermi_level_at_the_conduction_band_Å3": {"r²SCAN": 25.3, "HSE06": 24.2, "PBEsol": 24.1}}, "hop": {"largest_moves_between_its_ends": "Br by (0.1, -0.3, -0.8) Å", "barrier_eV": {"r²SCAN": 5.77, "HSE06": 5.84, "PBEsol": 5.27}, "migration_dipole_eV": {"r²SCAN": [8.0, 9.0, -10.2, 15.6, -7.6, -4.3], "HSE06": [7.4, 6.4, -9.4, 17.2, -10.6, -7.3], "PBEsol": [6.4, 6.0, -8.6, 16.6, -10.6, -7.7]}, "migration_volume_Å3": {"r²SCAN": 0.9, "HSE06": 0.6, "PBEsol": 0.5}, "slopes_of_the_barrier": {"meV_per_%_of_biaxial_strain": {"(0 0 1)": {"r²SCAN": -213, "HSE06": -180, "PBEsol": -163}, "(0 1 0)": {"r²SCAN": 60, "HSE06": 48, "PBEsol": 49}, "(1 0 0)": {"r²SCAN": 46, "HSE06": 63, "PBEsol": 55}}, "meV_per_%_of_strain_under_uniaxial_stress": {"[1 1 0]": {"r²SCAN": -64, "HSE06": -19, "PBEsol": -6}, "[1 -1 0]": {"r²SCAN": -150, "HSE06": -163, "PBEsol": -159}, "[1 0 -1]": {"r²SCAN": -45, "HSE06": -80, "PBEsol": -80}, "[0 1 1]": {"r²SCAN": -132, "HSE06": -139, "PBEsol": -137}, "[0 1 -1]": {"r²SCAN": 179, "HSE06": 202, "PBEsol": 192}, "[1 0 1]": {"r²SCAN": 106, "HSE06": 129, "PBEsol": 130}}}, "classical_rates_with_an_assumed_prefactor_of_1e13_per_s": {"at_400_°C": {"log10_of_hops_per_s": {"r²SCAN": -30.2, "HSE06": -30.7, "PBEsol": -26.4}, "factor_at_1_GPa_of_pressure": {"r²SCAN": 0.91, "HSE06": 0.94, "PBEsol": 0.94}, "range_of_the_methods_in_decades": 4.3}}}, "agreement_of_the_methods": "Each of the defect's volumes and slopes has 3 methods. Of the 14 that aren't close to zero, they agree on every sign, and their range is a median 15% of the largest size.", "series_in_r²SCAN": {"hydrostatic_pressure": {"volume_change_%": [-1.5, 0.0, 1.5], "pressure_GPa": [6.04, 0.0, -5.69], "lowest_form": {"mean_distance_from_Br_to_its_4_nearest_B_Å": [1.931, 1.941, 1.953]}, "saddle": {"mean_distance_from_Br_to_its_1_nearest_N_Å": [1.637, 1.643, 1.648]}, "barrier_eV": [5.8, 5.767, 5.733]}, "biaxial_strain_on_(0 0 1)_unless_another_is_named": {"strain_%": [-2.0, -1.0, 0.0, 1.0, 2.0], "stress_GPa": [-19.91, -9.59, 0.0, 8.9, 17.17], "volume_change_per_unit_strain": 1.58, "lowest_form": {"plane": ["(0 1 0)", "(0 1 0)", null, "(0 0 1)", "(0 0 1)"], "mean_distance_from_Br_to_its_4_nearest_B_Å": [1.918, 1.93, 1.941, 1.953, 1.965]}, "saddle": {"plane": ["(0 1 0)", "(0 1 0)", null, "(0 0 1)", "(0 0 1)"], "mean_distance_from_Br_to_its_1_nearest_N_Å": [1.647, 1.644, 1.643, 1.647, 1.649]}, "barrier_eV": [6.272, 6.018, 5.767, 5.69, 5.59]}, "uniaxial_stress_along_[1 1 0]_unless_another_is_named": {"strain_%": [-1.0, 0.0, 1.0], "stress_GPa": [-9.6, 0.0, 8.99], "volume_change_per_unit_strain": 0.79, "lowest_form": {"direction": ["[1 0 -1]", null, "[1 -1 0]"], "mean_distance_from_Br_to_its_4_nearest_B_Å": [1.935, 1.941, 1.948]}, "saddle": {"direction": ["[0 1 -1]", null, "[1 -1 0]"], "mean_distance_from_Br_to_its_1_nearest_N_Å": [1.636, 1.643, 1.646]}, "barrier_eV": [5.753, 5.767, 5.735]}}, "run_times": ["r²SCAN relaxation and search for lower states of the perfect supercell, in the DFT code (256 atoms): 100 s on 8 vCPUs (AMD EPYC).", "r²SCAN relaxation and search for lower states, in the DFT code (257 atoms): 151 s on 8 vCPUs (AMD EPYC 9755).", "r²SCAN relaxations and searches for lower states under strain of the perfect supercell, in the DFT code, 6 runs (256 atoms): 153 to 380 s each on 8 vCPUs (AMD EPYC).", "r²SCAN relaxations and searches for lower states under strain, in the DFT code (257 atoms): 1,186 s on 8 vCPUs (AMD EPYC 9755).", "r²SCAN saddle search and search for lower states, in the DFT code (257 atoms): 990 s on 8 vCPUs (AMD EPYC 9755).", "r²SCAN saddle searches and searches for lower states under strain, in the DFT code (257 atoms): 1,464 s on 8 vCPUs (AMD EPYC 9755).", "HSE06 relaxation and search for lower states of the perfect supercell, in the DFT code (256 atoms): 29 s on one H200.", "HSE06 relaxation and search for lower states, in the DFT code (257 atoms): 29 s on one H100.", "HSE06 saddle search and search for lower states, in the DFT code (257 atoms): 45 s on one H100.", "PBEsol relaxation and search for lower states of the perfect supercell, in the DFT code (256 atoms): 63 s on 8 vCPUs (AMD EPYC).", "PBEsol relaxation and search for lower states, in the DFT code (257 atoms): 118 s on 8 vCPUs (AMD EPYC 9755).", "PBEsol saddle search and search for lower states, in the DFT code (257 atoms): 175 s on 8 vCPUs (AMD EPYC 9755)."]}